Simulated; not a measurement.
{"formula": "MnSnS4", "space_group": "P2/m", "property": "band gap and magnetic moments under pressure", "method": {"name": "r²SCAN+rVV10, from cells of slightly less and more volume with the shape and atoms relaxed, at 0 K", "program": "dft", "known_error": "In our tests of r²SCAN on nine mostly stiff crystals without moments, the gap's dE/d ln V was on average 1.0 eV from the measured one and its dE/dP 7 meV per GPa, though a soft crystal's error per GPa can be many times that, and those tests say nothing of a magnet's slopes."}, "notes": ["Its molecules, chains or layers are only weakly bound to one another, so the modulus, and any slope per GPa, is rough.", "The slopes leave out spin–orbit coupling, which can change them.", "The remaining notes are on the crystal's structure and ground state.", "Without a U, the gap in r²SCAN+rVV10 of a compound with moments on an open d shell can be several times too narrow.", "r²SCAN+rVV10 can choose the wrong magnetic order, or give one to a crystal that really has none."], "caution": "Some of these results are doubtful; see the notes after them.", "values": {"gap_slope_with_pressure_meV_per_GPa": null, "gap_slope_with_log_volume_eV": null, "least_direct_gap_slope_with_log_volume_eV": 3.1, "log_moment_slope_with_log_volume": 0.23, "hydrostatic_bulk_modulus_GPa": 26.8}, "structure": {"cell": {"a": 6.118, "b": 3.535, "c": 5.741, "beta": 90.24}, "sites": [["Mn", "1a", 0, 0, 0], ["Sn", "1e", 0.5, 0.5, 0], ["S", "2m", 0.3141, 0, 0.2472], ["S", "2n", 0.1447, 0.5, 0.7681]], "relaxed_in": "r²SCAN+rVV10", "starting_structure": "a calculated one from the Alexandria database"}, "ground_state": {"method": "r²SCAN+rVV10", "program": "dft", "energy_above_hull_meV_per_atom": 46, "band_gap_eV": 0.45, "band_gap_with_spin_orbit_eV": 0.44, "magnetic_order": "antiferromagnetic"}, "notes_on_the_results": {"notes": ["With 2% less and more volume (steps of 0.02 in ln V), and the shape and atoms relaxed, in the same magnetic order, the pressure changes by +0.60 and −0.48 GPa, which is a bulk modulus of 26.8 GPa. Each 1% of volume changes a by 0.08%, b by 0.09% and c by 0.83%, and the angles too.", "The r²SCAN+rVV10 gap changes by −101 meV when squeezed and by +88 meV when stretched. Those make no single slope, as the top of the valence bands moves to another k-point when stretched. The squeezed side alone gives a dE/d ln V of 5.05 eV and the stretched side 4.42, and neither counts as a result.", "The least direct gap changes by −63 meV when squeezed and by +62 meV when stretched, so its dE/d ln V is 3.10 eV and its dE/dP is −115.6 meV per GPa.", "The integral of the spin density's size, which is 0.66 μB per atom, changes by −0.48% when squeezed and by +0.43% when stretched, so d ln m/d ln V is 0.23."]}, "run_times": {"this_property": ["r²SCAN+rVV10 relaxation in a fixed cell, 7 runs (12 atoms, 160 k-points, spin-polarised): from 10 s (1 step) to 19 s (4 steps) on 16 vCPUs, summing to 1.8 min.", "r²SCAN+rVV10 single point with band energies, 3 runs (12 atoms, 160 k-points, bands at 42 k-points, spin-polarised): 11 to 13 s each on 16 vCPUs, summing to 35 s.", "Together these used 38 vCPU-minutes."]}}